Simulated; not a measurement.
{"formula": "YScZr", "space_group": "C2/m", "property": "magnetic moments under pressure", "method": {"name": "r²SCAN, from cells of slightly less and more volume with the shape and atoms relaxed, at 0 K", "program": "dft", "known_error": "In our tests of r²SCAN on three strongly magnetic metals, the net moment's fall with pressure was within 12% of the measured one in two of them, but three times too small in YFe₂, and in 29 crystals whose d ln m/d ln V was 1 or more, another meta-GGA found no magnetic order in half, and typically differed by a factor of two in the rest."}, "caution": "The crystal's structure or ground state is in some doubt; see the notes after the results.", "values": {"log_moment_slope_with_log_volume": 2.46, "hydrostatic_bulk_modulus_GPa": 52.8}, "structure": {"cell": {"a": 11.001, "b": 3.338, "c": 9.643, "beta": 115.05}, "sites": [["Y", "4i", 0.1686, 0, 0.0976], ["Sc", "4i", 0.497, 0, 0.7229], ["Zr", "4i", 0.1688, 0, 0.5745]], "relaxed_in": "r²SCAN", "starting_structure": "a calculated one from the Alexandria database"}, "ground_state": {"method": "r²SCAN", "program": "dft", "energy_above_hull_meV_per_atom": 107, "magnetic_order": "antiferromagnetic"}, "notes_on_the_results": {"notes": ["With 2% less and more volume (steps of 0.02 in ln V), and the shape and atoms relaxed, in the same magnetic order, the pressure changes by +1.09 and −1.02 GPa, which is a bulk modulus of 52.8 GPa. Each 1% of volume changes a by 0.32%, b by 0.32% and c by 0.34%, and the angles too.", "The integral of the spin density's size, which is 0.31 μB per atom, changes by −4.92% when squeezed and by +4.91% when stretched, so d ln m/d ln V is 2.46.", "The remaining notes are on the crystal's structure and ground state.", "Only some starts reach its moments, and DFT often gives such a metal moments that the real one lacks, so this one's may not be real."]}, "run_times": {"this_property": ["r²SCAN relaxation in a fixed cell, 7 runs (6 atoms, 625 k-points, spin-polarised): from 77 s (1 step) to 3.9 min (4 steps) on 16 vCPUs (Intel Xeon), summing to 19 min."]}}